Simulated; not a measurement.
{"formula": "La12MgFe6", "space_group": "Im-3", "property": "Bader charges", "method": {"name": "r²SCAN, with Bader's analysis of the density", "program": "our DFT code", "known_error": "In our tests on over 100 crystals, our DFT code's and VASP's mean charges of an element differed by 0.01 e in the median, and by about 0.3 e at most, in perchlorates, where our DFT code's match a calculation with all the electrons."}, "notes": ["Sites are numbered by element in the order of the structure's list, and are given only where an element's atoms differ by 0.05 e or more.", "A range is over the atoms of one site, which the magnetic order or its distortion makes unlike.", "A Bader charge is not an oxidation state: in a salt it's usually smaller, and in an alloy it also counts how the atoms share the space.", "Our own script averages the atoms' charges, and gives any maximum of the density on a bond between two like atoms of a non-metal or metalloid to those atoms.", "Electrons between the atoms, as in an electride, count as an atom's unless the density has a maximum there.", "The remaining notes are on the crystal's structure and ground state.", "r²SCAN puts the magnetic metals Cr, Fe and Co too low in energy beside many of their compounds, so one that has been made can seem unstable, most of all where that element is among its competing phases.", "r²SCAN can give a metal moments that are too large, or that the real one lacks, and can choose the wrong order."], "caution": "The crystal's structure or ground state is in some doubt; see the notes after the results.", "structure": {"cell": {"a": 10.346}, "sites": [["La", "24g", 0, 0.1975, 0.3022], ["Mg", "2a", 0, 0, 0], ["Fe", "12e", 0.1078, 0, 0.5]], "relaxed_in": "r²SCAN", "starting_structure": "a guess, made by putting other elements into a known structure and scaling its cell"}, "values": {"mean_charges_e": {"La": 0.72, "Mg": -1.0, "Fe": -1.21}, "charges_of_unlike_sites_e": {"La": {"from": 0.69, "to": 0.76}}, "mean_basin_volumes_Å3": {"La": 30.3, "Mg": 38.2, "Fe": 24.4}, "electrons_outside_the_atoms_per_formula_unit": 0.41}, "ground_state": {"method": "r²SCAN", "program": "our DFT code", "energy_above_hull_meV_per_atom": 155, "magnetic_order": "antiferromagnetic", "kind_of_order_is_decided_in_this_method": false}, "notes_on_the_results": {"notes": ["The density has maxima away from the nuclei, whose 0.41 electrons per formula unit belong to no atom.", "The remaining notes are on the crystal's structure and ground state.", "The magnetic order is undecided, since the lowest states are too close to rank with confidence.", "A non-collinear magnetic order, of which none was calculated, is likely to be lower.", "In its magnetic order, a distortion strains the crystal by up to 1.3% and shifts atoms by up to 0.04 Å, which is averaged out in the structure that is given."]}, "run_times": {"this_property": ["Our DFT code, r²SCAN single point with Bader charges (38 atoms, 108 k-points, spin-polarised): 12 min on 16 vCPUs (Intel Xeon)."]}}